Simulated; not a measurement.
{"formula": "Li2UHf2Se6", "space_group": "C2/m", "property": "Bader charges", "method": {"name": "r²SCAN, with Bader's analysis of the density", "program": "our DFT code", "known_error": "In our tests on over 100 crystals, our DFT code's and VASP's mean charges of an element differed by 0.01 e in the median, and by about 0.3 e at most, in perchlorates, where our DFT code's match a calculation with all the electrons."}, "notes": ["A Bader charge is not an oxidation state: in a salt it's usually smaller, and in an alloy it also counts how the atoms share the space.", "Our own script averages the atoms' charges, and gives any maximum of the density on a bond between two like atoms of a non-metal or metalloid to those atoms.", "Electrons between the atoms, as in an electride, count as an atom's unless the density has a maximum there.", "The values leave out spin–orbit coupling.", "The remaining notes are on the crystal's structure and ground state.", "A partly filled 5f shell has several states in r²SCAN, and a calculation can end in one that is up to 0.1 eV per atom above the lowest, with another gap and another ranking of the magnetic orders. In our tests, r²SCAN's volumes for metals with moments on uranium ran from 4% too small to 7% too large.", "DFT can miss strong correlation in the 5f bands of uranium, so the real states at the Fermi level may be quite different.", "r²SCAN can give a metal moments that are too large, or that the real one lacks, and can choose the wrong order."], "caution": "The crystal's structure or ground state is in some doubt; see the notes after the results.", "structure": {"cell": {"a": 6.688, "b": 11.72, "c": 6.911, "beta": 108.96}, "sites": [["Li", "4g", 0, 0.1641, 0], ["U", "2c", 0, 0, 0.5], ["Hf", "4h", 0, 0.3346, 0.5], ["Se", "4i", 0.2732, 0, 0.2505], ["Se", "8j", 0.2427, 0.3213, 0.2538]], "relaxed_in": "r²SCAN", "starting_structure": "a calculated one from the Alexandria database"}, "values": {"mean_charges_e": {"Li": 0.91, "U": 1.8, "Hf": 1.98, "Se": -1.26}, "mean_basin_volumes_Å3": {"Li": 4.0, "U": 21.3, "Hf": 13.9, "Se": 33.2}}, "ground_state": {"method": "r²SCAN", "program": "our DFT code", "energy_above_hull_meV_per_atom": 45, "magnetic_order": "ferromagnetic", "kind_of_order_is_decided_in_this_method": false}, "notes_on_the_results": {"notes": ["The remaining notes are on the crystal's structure and ground state.", "The ground state's moments on uranium are the spins alone, without the orbital moments that spin–orbit coupling brings. The real moments on uranium, and their order, may be quite different, and in many such metals they vanish.", "The magnetic order is undecided, since the lowest states are too close to rank with confidence."]}, "run_times": {"this_property": ["Our DFT code, r²SCAN single point with Bader charges, with its SCF unconverged (22 atoms, 210 k-points, spin-polarised): 41 min on 16 vCPUs (Intel Xeon).", "Our DFT code, r²SCAN single point with Bader charges (22 atoms, 210 k-points, spin-polarised): 72 min on 32 vCPUs (Intel Xeon).", "Together these used 50 vCPU-hours."]}}